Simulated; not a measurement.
{"formula": "Eu2Mg3H10", "space_group": "C2/m", "property": "electric field gradients and quadrupole couplings", "method": {"name": "r²SCAN", "program": "dft", "known_error": "In our tests on 74 crystals, none a known magnet or with a U, 83 quadrupole couplings lay typically 10% from the measured ones, but small ones can be far off, and in four salts with nearly degenerate d orbitals Fe's Mössbauer splittings were mostly 1.6 to 3 times too large."}, "notes": ["The gradients are for atoms at rest. Vzz is the tensor's principal value of largest size. A coupling is the size of eQVzz/h, for the isotope's tabulated quadrupole moment Q (Stone, IAEA, INDC(NDS)-0833, 2021). A site's number counts its element's sites in the structure's order.", "Spin–orbit coupling is left out, which can move the gradients at and beside Eu. In our tests it moved some heavy elements' by next to nothing, and Bi's in Bi₂Se₃ by over half.", "We haven't compared a gradient at Eu with measurement, so the known error doesn't cover it.", "The gradients are those of the magnetic state, whose order, uneven filling of the orbitals or slight distortion can give a site a gradient or an asymmetry that the structure's symmetry forbids. Where it makes a site's atoms differ, the largest is given. An NQR line leaves out the hyperfine field of that order, which would split it.", "Our tests had no ²H.", "The remaining notes are on the crystal's structure and ground state.", "The measured crystal that matches it was made under high pressure, and may be only metastable at normal pressure.", "r²SCAN can make the volume of a compound of divalent Eu 5% too small.", "r²SCAN puts europium's filled 4f states too high, so the real gap may be much wider than r²SCAN's.", "r²SCAN can choose the wrong magnetic order, or give one to a crystal that really has none."], "caution": "Some of these results are doubtful; see the notes after them.", "structure": {"cell": {"a": 17.378, "b": 5.62, "c": 7.246, "beta": 110.93}, "sites": [["Eu", "4i", 0.1165, 0, 0.722], ["Eu", "4i", 0.2231, 0, 0.3186], ["Mg", "4g", 0, 0.2415, 0], ["Mg", "4i", 0.3245, 0, 0.9755], ["Mg", "4i", 0.4248, 0, 0.5524], ["H", "4e", 0.25, 0.25, 0], ["H", "4h", 0, 0.2642, 0.5], ["H", "4i", 0.0118, 0, 0.1919], ["H", "4i", 0.2598, 0, 0.7019], ["H", "4i", 0.3638, 0, 0.2579], ["H", "4i", 0.4808, 0, 0.823], ["H", "8j", 0.1151, 0.2244, 0.0337], ["H", "8j", 0.1542, 0.2526, 0.4817]], "relaxed_in": "r²SCAN", "starting_structure": "a calculated one from the Materials Project"}, "values": {"sites": {"Eu1": {"Vzz_1e21_V_per_m2": -10.0, "asymmetry": 0.19, "isotope": "151Eu", "quadrupole_coupling_size_MHz": 219, "highest_NQR_line_MHz": 65.1}, "Eu2": {"Vzz_1e21_V_per_m2": -2.1, "asymmetry": 0.23, "isotope": "151Eu", "quadrupole_coupling_size_MHz": 45.8, "highest_NQR_line_MHz": 13.6}, "Mg1": {"Vzz_1e21_V_per_m2": -0.69, "asymmetry": 0.95, "Vzz_axis": "along b", "isotope": "25Mg", "quadrupole_coupling_size_MHz": 3.34, "highest_NQR_line_MHz": 0.891}, "Mg2": {"Vzz_1e21_V_per_m2": 0.9, "asymmetry": 0.23, "Vzz_axis": "at 55° to the line to its nearest atom, an H", "isotope": "25Mg", "quadrupole_coupling_size_MHz": 4.33, "highest_NQR_line_MHz": 1.29}, "Mg3": {"Vzz_1e21_V_per_m2": 0.55, "asymmetry": 0.2, "Vzz_axis": "at 39° to the line to its nearest atom, an H", "isotope": "25Mg", "quadrupole_coupling_size_MHz": 2.62, "highest_NQR_line_MHz": 0.781}, "H1": {"Vzz_1e21_V_per_m2": 0.58, "asymmetry": 0.03, "isotope": "2H", "quadrupole_coupling_size_MHz": 0.04, "highest_NQR_line_MHz": 0.031}, "H2": {"Vzz_1e21_V_per_m2": -0.26, "asymmetry": 0.32, "isotope": "2H", "quadrupole_coupling_size_MHz": 0.018, "highest_NQR_line_MHz": 0.015}, "H3": {"Vzz_1e21_V_per_m2": -0.31, "asymmetry": 0.22, "isotope": "2H", "quadrupole_coupling_size_MHz": 0.022, "highest_NQR_line_MHz": 0.017}, "H4": {"Vzz_1e21_V_per_m2": 0.37, "asymmetry": 0.16, "isotope": "2H", "quadrupole_coupling_size_MHz": 0.026, "highest_NQR_line_MHz": 0.02}, "H5": {"Vzz_1e21_V_per_m2": 0.57, "asymmetry": 0.0, "isotope": "2H", "quadrupole_coupling_size_MHz": 0.039, "highest_NQR_line_MHz": 0.029}, "H6": {"Vzz_1e21_V_per_m2": -0.63, "asymmetry": 0.69, "isotope": "2H", "quadrupole_coupling_size_MHz": 0.044, "highest_NQR_line_MHz": 0.04}, "H7": {"Vzz_1e21_V_per_m2": 0.4, "asymmetry": 0.53, "isotope": "2H", "quadrupole_coupling_size_MHz": 0.027, "highest_NQR_line_MHz": 0.024}, "H8": {"Vzz_1e21_V_per_m2": 0.37, "asymmetry": 0.19, "isotope": "2H", "quadrupole_coupling_size_MHz": 0.025, "highest_NQR_line_MHz": 0.02}}}, "ground_state": {"method": "r²SCAN", "program": "dft", "energy_above_hull_meV_per_atom": 14, "magnetic_order": "ferromagnetic"}, "notes_on_the_results": {"notes": ["Where the asymmetry is near 1, Vzz's sign and axis say little."]}, "run_times": {"this_property": ["r²SCAN single point with electric field gradients (30 atoms, 128 k-points, spin-polarised): 49 s on 16 vCPUs (AMD EPYC)."]}}